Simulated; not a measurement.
{"formula": "KTlSnF6", "space_group": "P-31c", "property": "spin–orbit splittings at the band edges", "method": {"name": "r²SCAN with spin–orbit coupling", "program": "dft", "known_error": "In our tests on 11 semiconductors with no atom heavier than tellurium, r²SCAN's split-off energies were typically 5% under the measured ones (in Carrier and Wei, arXiv:cond-mat/0403409), while its gaps are usually too narrow, and its spin splittings have had only one test against measurement (Sakano et al., arXiv:1205.3005)."}, "notes": ["The bands, and so the gap, were made self-consistent with spin–orbit coupling, with no atom moved.", "The crystal has an inversion, which with time reversal keeps every level twofold, so no band's spins are split.", "The remaining notes are on the crystal's structure and ground state.", "Without spin–orbit coupling, the gap in r²SCAN of a halide of Tl or Pb is typically about 10% too narrow.", "With spin–orbit coupling a gap in r²SCAN is usually too narrow, so it needn't be nearer the real one than the gap without."], "values": {"r²SCAN_gap_without_the_coupling_eV": 4.85, "r²SCAN_gap_with_the_coupling_eV": 4.69, "valence_top_at": "H", "conduction_bottom_at": "Γ", "valence_spin_splitting_meV": 0, "valence_spin_splitting_coefficient_α_eV_Å": 0, "conduction_spin_splitting_meV": 0, "conduction_spin_splitting_coefficient_α_eV_Å": 0}, "structure": {"cell": {"a": 6.466, "c": 9.577}, "sites": [["K", "2c", "1/3", "2/3", 0.25], ["Tl", "2b", 0, 0, 0], ["Sn", "2d", "2/3", "1/3", 0.25], ["F", "12i", 0.0779, 0.414, 0.635]], "relaxed_in": "r²SCAN", "starting_structure": "a calculated one from the Alexandria database"}, "ground_state": {"method": "r²SCAN", "program": "dft", "energy_above_hull_meV_per_atom": 31, "magnetic_order": "none"}, "notes_on_the_results": {"notes": ["Without the coupling, neither edge is a threefold level that lies clear of the other bands, so no split-off energy is given."]}, "run_times": {"this_property": ["r²SCAN+SOC single point with band energies (18 atoms, 24 k-points, with a search for the band edges over many further k-points): 18 s on 16 vCPUs (AMD EPYC)."]}}